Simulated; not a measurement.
{"formula": "Fe2B", "space_group": "I4/mcm", "property": "relaxed structure and ground state", "method": {"name": "PBEsol", "program": "dft", "in_general": "The crystal is relaxed with density functional theory in a plane-wave PAW code, using PBEsol, a GGA functional, with spin. DFT starts from a learned potential's guess (PET-MAD or PET-OMat) where that lies near the starting structure, and from the starting structure too where the guess goes far. A few collinear magnetic orders are tried wherever a moment survives, and the relaxation keeps the starting symmetry unless such an order lowers it. All this is at 0 K, for perfectly ordered crystals, without zero-point energy, spin–orbit coupling, a Hubbard U or long-range dispersion forces."}, "structure": {"cell": {"a": 4.984, "c": 4.156}, "sites": [["Fe", "8h", 0.1655, 0.6655, 0], ["B", "4a", 0, 0, 0.25]], "relaxed_in": "PBEsol", "starting_structure": "a measured one from the Crystallography Open Database", "before_relaxation": {"space_group": "I4/mcm", "cell": {"a": 5.109, "c": 4.249}, "sites": [["Fe", "8h", 0.1661, 0.6661, 0], ["B", "4a", 0, 0, 0.25]]}}, "values": {"volume_Å3_per_atom": 8.6, "density_g_per_cm3": 7.88, "formation_energy_eV_per_atom": -0.357, "band_gap_eV": 0.0, "magnetic_order": "ferromagnetic", "net_spin_moment_μB_per_formula_unit": 3.25, "largest_atomic_spin_moment_μB": 1.65}, "measured": ["Measured at an unlisted temperature: a = 5.109 Å and c = 4.249 Å (Anisotropy in single-crystal refractory compounds, Proceedings of an international symposium 1, 3, 1968; COD 1511153). The relaxed volume is 6.9% smaller. In the measured cell, the relaxed fractional coordinates put every atom within 0.01 Å of its measured place."], "notes_on_the_results": {"notes": ["Relaxed Fe₂B: space group I4/mcm, 6 atoms in the primitive cell, 8.60 Å³ per atom, 7.88 g/cm³", "Neighbours: Fe has 4 B at 2.13 Å and 11 Fe at 2.33 to 2.65 Å. B has 2 B at 2.08 Å and 8 Fe at 2.13 Å.", "Formation energy: −0.357 eV per atom, from hcp Fe (space group P6_3/mmc, antiferromagnetic in PBEsol, unlike the real metal; PBEsol puts this form 37 meV per atom lower than bcc Fe) and α-rhombohedral B (space group R-3m).", "Magnetism: ferromagnetic, with a net moment of 3.25 μB per formula unit (μ₀M = 1.466 T). The moments within atomic spheres, whose radii are about 0.4 of each atom's shortest bond and so grow with it, are Fe 1.65, B −0.10 μB.", "This is the lowest state found from 16 collinear starts. On the structure relaxed from parallel spins, rougher runs with fewer k-points give the states these energies in meV per Fe, by the share of Fe–Fe pairs that are opposed: parallel, 0; none at 2.33 Å, half at 2.40 Å, none at 2.63 Å and none at 3.72 Å, +62; none at 2.33 Å, none at 2.40 Å and all at 3.72 Å (1.7 μB on only half of the Fe), +72; all at 2.33 Å, none at 2.40 Å, half at 2.63 Å and all at 3.72 Å (1.2 μB on Fe), +111. With each relaxed and with the full k-points, the best other state lies 61 meV per Fe higher. The list leaves out further states, from +112 up.", "Band gap (PBEsol): none, so it is a metal. The density of states at the Fermi level, averaged over about 0.1 eV, is 0.84 per eV per atom. Its spin polarisation is 14%, in favour of the minority spin."]}, "run_times": {"this_calculation": ["PBEsol single point, 18 runs: from 4 s (6 atoms, 192 k-points, spin-polarised) to 23 s (12 atoms, 360 k-points, spin-polarised, light settings) on 4 vCPUs, summing to 2.3 min.", "PBEsol single point, 2 runs (spin-polarised): 8 s (12 atoms, 864 k-points) and 18 s (24 atoms, 400 k-points) on 16 vCPUs (AMD EPYC).", "PBEsol relaxation (6 atoms, 9×9×9 k-mesh, spin-polarised, 7 steps): 9 s on 4 vCPUs (AMD EPYC).", "PBEsol relaxation, 2 runs (spin-polarised): 9 s (12 atoms, 360 k-points, 7 steps) and 12 s (24 atoms, 192 k-points, 8 steps) on 16 vCPUs (AMD EPYC).", "PBEsol single point, 2 runs (6 atoms, 9×9×9 k-mesh, spin-polarised, light settings): 23 to 27 s each on 4 vCPUs (AMD EPYC).", "PBEsol single point (6 atoms, 9×9×9 k-mesh, spin-polarised, light settings): 56 s on 16 vCPUs (AMD EPYC).", "PBEsol single point with band energies (6 atoms, 12×12×12 k-mesh, bands at 349 k-points, spin-polarised): 11 s on 4 vCPUs (AMD EPYC).", "Together these used 41 vCPU-minutes."]}}